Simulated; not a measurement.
{"formula": "Ti3NbSn2C2", "space_group": "P3m1", "property": "plasma frequency and Fermi velocity", "method": {"name": "r²SCAN", "program": "The DFT code and BoltzTraP2 26.3.1", "known_error": "In our tests on 28 metals, its plasma frequencies missed the measured ones by 13% in the median and were mostly too high, most of all in the magnets Fe and FeSn, at 1.7 and 2.6 times the measured."}, "notes": ["BoltzTraP2 interpolated the bands from 181 irreducible k-points. The sums over the Fermi surface are at 300 K, without spin–orbit coupling. The plasma frequency is Drude's, unscreened. All electrons are taken to have one mean free path λ, which isn't calculated. Correlations that make electrons heavier are left out."], "structure": {"cell": {"a": 3.17, "c": 13.848}, "sites": [["Ti", "1a", 0, 0, 0], ["Ti", "1a", 0, 0, 0.3343], ["Ti", "1b", "1/3", "2/3", 0.4944], ["Nb", "1b", "1/3", "2/3", 0.8313], ["Sn", "1a", 0, 0, 0.6613], ["Sn", "1b", "1/3", "2/3", 0.167], ["C", "1c", "2/3", "1/3", 0.4142], ["C", "1c", "2/3", "1/3", 0.9215]], "relaxed_in": "r²SCAN", "starting_structure": "a calculated one from the Open Quantum Materials Database"}, "values": {"plasma_frequency_eV": 4.25, "rms_fermi_velocity_1e5_m_per_s": 4.6, "resistivity_times_mean_free_path_1e-16_ohm_m2": 14.6, "lowest_plasma_frequency_eV": 2.7, "highest_plasma_frequency_eV": 4.85, "resistivity_times_mean_free_path_along_best_axis_1e-16_ohm_m2": 11.3, "resistivity_times_mean_free_path_along_worst_axis_1e-16_ohm_m2": 35.5}, "ground_state": {"method": "r²SCAN", "program": "dft", "energy_above_hull_meV_per_atom": 0, "magnetic_order": "none"}, "notes_on_the_results": {"notes": ["The plasma frequency is 4.85 eV in the ab plane and 2.70 along c, with a root mean square of 4.25. On their own k-mesh, these sums have 0.49 states per eV and atom at the Fermi level.", "The resistivity times λ is 11.3 × 10⁻¹⁶ Ω m² in the ab plane and 35.5 along c, with a harmonic mean of 14.6."]}, "run_times": {"this_property": ["r²SCAN single point with band energies, 2 runs (8 atoms, 432 k-points): 24 s (bands at 100 k-points) and 28 s (bands at 181 k-points) on 4 vCPUs (AMD EPYC).", "r²SCAN single point with band energies (8 atoms, 432 k-points, bands at 320 k-points): 18 s on 16 vCPUs (AMD EPYC).", "BoltzTraP2, band interpolation and Boltzmann transport, 2 runs (8 atoms, 8 bands): 6 s (181 irreducible k-points) and 7 s (100 irreducible k-points) on 4 vCPUs (AMD EPYC).", "Together these used 9.1 vCPU-minutes."]}}